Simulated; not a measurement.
{"film": "amorphous SiO₂", "guest": "Y", "charge": "+1", "method": "Plane-wave PAW DFT in our DFT code, at Γ, in fixed periodic cells with one added atom of the guest. Many starts were proposed by a learned potential, and r²SCAN found every structure here, with a cutoff of 330 eV, coarse grids and a held total spin. Energies are single points at those structures, with a free spin and the program's search for lower electronic states, in r²SCAN, r²SCAN+rVV10 and PBEsol at 570 eV, and in HSE06 and DD-PBE0 at 510 eV. (The cutoffs are smooth, and the program's warnings quote their upper ends, 10% higher.) Another method may prefer another site, spin or path than r²SCAN's. DD-PBE0 is PBE0 with 1/ε∞ of exact exchange, here 0.47. A full shell with a wide gap was tested for a magnetic state only in r²SCAN. There is no spin–orbit coupling, and no thermal or zero-point term. A cell's highest filled and lowest empty Kohn–Sham levels are given where they lie at the guest, shifted for its images, which can put them outside the gap.", "cells": "The film is modelled by 6 periodic cells, with no surface, which were chosen from 12 for a low energy, a wide gap and few dangling bonds. First the learned potential PET-MAD-S 1.6 quenched them from the melt at a median rate of about 80 K/ps, with springs to keep hot anions from pairing. r²SCAN, in an earlier build of our DFT code, then aged each by keeping whichever of over 100 local disturbances lowered it, and r²SCAN+rVV10 relaxed it to zero stress. This record uses 4 of them.", "check_against_measurements": "This missed its check. In SiO₂, r²SCAN's barriers of Na⁺ and Cu⁺ are 32% and 19% under those from transit times in thermal oxide: 0.66 eV (Stagg, Appl. Phys. Lett., 1977) and 0.93 ± 0.2 eV (Shacham-Diamand et al., J. Electrochem. Soc., 1993, where the charge is our assumption). Ag⁺'s and Cs⁺'s are 56% and 35% under measurements that may include an ion's injection or its release from a trap.", "known_errors": "Cells' barriers scatter by a median 21% of their mean. A missed chain leaves a barrier too high, and a missed site too low. Searched twice as hard from another seed, 11 barriers under 2.8 eV moved by a mean of 7% (37% at worst). Higher ones are usually too high: 11 moved by a mean of 12% (39% at worst), mostly downwards. The RPA, at r²SCAN's structures, differed from 113 full shells' barriers by a mean of 4%, and VASP's r²SCAN from 14 barriers by 1%. In cells four times as large, 9 barriers at charge +1 moved by a mean of 1.4%, and 3 other saddles weren't found again. Real films have rarer and deeper traps, and other defects, than a few small cells do.", "film_alone": {"atoms_in_a_cell": {"O": 72, "Si": 36}, "density_g_per_cm3": 2.24, "r²SCAN_permittivity_at_Γ_as_a_median_of_three_cells": {"static": 3.82, "optical": 2.14}, "gap_at_Γ_eV": {"r²SCAN": 6.39, "r²SCAN+rVV10": 6.27, "PBEsol": 5.66, "HSE06": 7.5, "DD-PBE0": 10.58}}, "definitions": "A cell's barrier is the highest top on the lowest chain of hops found that takes the guest from its lowest site to a site at least 10 Å away, and counts from the lowest site. The search, in r²SCAN, pulled the guest from the low sites in many directions, ran elastic bands between some of them, converged the saddles that mattered, and relaxed to both sides of each. The other methods were run only at the first site and r²SCAN's one or two highest tops, so they can miss their own highest. It's that atom's own barrier, with no field and no other defect. The charge is the whole cell's, and the barrier has no correction for its images. The film's strain energy is that of its atoms as they stand, with the guest taken away, over the untouched film. Its lasting change compares the last site with the first, each emptied and relaxed. Two of the film's atoms count as bonded up to 0.33 Å over their covalent radii's sum, unless both are Si, Ge, B or P and they share two or more N, O or C neighbours. A bond is listed as broken or made only if their distance also changes by over 0.5 Å, and a metal's contacts with metals, Si or Ge aren't listed.", "this_charge's_mean_energy_over_the_stablest_at_mid-gap_eV": {"r²SCAN": 0.0, "HSE06": 0.0}, "mean_barrier_eV": {"r²SCAN": 3.39, "r²SCAN+rVV10": 3.38, "PBEsol": 3.13, "HSE06": 3.5, "DD-PBE0": 3.78}, "methods_spread_percent_of_r²SCAN's": 19, "methods_agree_on_the_cells'_order": true, "rates": {"about": "log₁₀ of the rate a second of such a move, from each method's mean barrier, with an assumed prefactor of 10¹³ a second, no field, and the film and the charge unchanged. An error of 0.2 eV is 1.5 powers of ten at 400 °C.", "100 °C": {"r²SCAN": -32.8, "r²SCAN+rVV10": -32.7, "PBEsol": -29.3, "HSE06": -34.3, "DD-PBE0": -38.1, "r²SCAN's_slowest_and_fastest_cells": [-42.7, -26.1]}, "400 °C": {"r²SCAN": -12.4, "r²SCAN+rVV10": -12.3, "PBEsol": -10.4, "HSE06": -13.2, "DD-PBE0": -15.3, "r²SCAN's_slowest_and_fastest_cells": [-17.9, -8.7]}}, "by_cell": {"cell 1": {"search": "10 paths that a learned potential proposed, 775 pulls (172 of them drawing together atoms of the film that had lost a bond) and 30 bands met 323 sites and 79 converged saddles, in 31,597 force calls, of which the last 5,484 gained little or nothing.", "barrier_eV": {"r²SCAN": 3.09, "r²SCAN+rVV10": 3.1, "PBEsol": 2.76, "HSE06": 3.14, "DD-PBE0": 3.55}, "r²SCAN": {"lowest_site": {"film's_bonds_changed": {"broken": {"Si–O": 1}}, "neighbours_Å": "O 1.98, O 2.29, O 2.30, O 2.49, O 2.52, O 3.00, O 3.03", "guest's_Bader_charge_e": 2.29, "cell's_moment_μB": 0, "highest_filled_level": {"over_the_film's_valence_edge_eV": 2.14, "share_on_the_guest": 0.0}, "film's_strain_energy_eV": 8.26, "atoms_within_3.6_Å_of_the_guest_xyz": "O 0.48 -1.91 -0.23; O -2.21 -0.43 0.44; O -1.37 -0.17 -1.84; O -0.70 -0.26 2.37; O 1.02 1.55 -1.70; O 1.79 -0.33 2.39; O 3.02 -0.01 0.21; Si -2.33 -0.37 2.06; O -0.97 2.99 -0.80; Si -3.08 0.01 -1.12; Si 0.63 3.02 -1.10; O 1.35 3.03 0.34; Si 0.25 -3.30 -0.99; Si 0.56 -0.35 3.44; Si -0.94 0.03 -3.41"}, "highest_top": {"distance_from_the_lowest_site_Å": 5.3, "film's_bonds_changed_since_then": {"broken": {"Si–O": 2}, "made": {"Si–O": 2, "Si–Si": 1}}, "neighbours_Å": "O 1.93, O 2.57, O 2.58, O 2.76, O 2.80, O 3.06", "guest's_Bader_charge_e": 2.27, "cell's_moment_μB": 0, "lowest_empty_level": {"over_the_film's_valence_edge_eV": 4.47, "share_on_the_guest": 0.64}, "film's_strain_energy_eV": 11.37, "atoms_within_3.6_Å_of_the_guest_xyz": "O -1.03 -1.55 0.51; O -1.14 2.17 0.77; O -0.24 -0.40 -2.53; O 1.02 1.78 1.85; O -2.51 0.08 1.22; O 2.14 -1.74 0.49; O 2.75 -0.17 -1.35; Si -2.70 1.65 1.14; Si -2.58 -1.80 1.24; Si -0.07 3.04 1.64"}, "hops": [{"top_eV": 2.41, "neighbours_at_the_top_Å": "O 2.01, O 2.27, O 2.29, O 2.46, O 2.52, O 2.68, O 3.02", "next_site_eV": 1.53, "neighbours_there_Å": "O 2.03, O 2.06, O 2.34, O 2.51, O 2.67, O 2.71", "guest_moves_Å": 0.9, "film's_largest_move_Å": 1.8, "lesser_sites_passed": 3}, {"top_eV": 2.42, "neighbours_at_the_top_Å": "O 1.99, O 2.30, O 2.33, O 2.55, O 2.63, O 2.68", "next_site_eV": 0.98, "neighbours_there_Å": "O 2.01, O 2.20, O 2.23, O 2.50, O 2.57, O 2.77", "guest_moves_Å": 2.8, "film's_largest_move_Å": 1.9}, {"top_eV": 1.71, "neighbours_at_the_top_Å": "O 2.04, O 2.25, O 2.25, O 2.49, O 2.50, O 2.70", "next_site_eV": 0.7, "neighbours_there_Å": "O 2.03, O 2.06, O 2.36, O 2.49, O 2.64, O 2.71", "guest_moves_Å": 2.6, "film's_largest_move_Å": 2.1, "lesser_sites_passed": 1}, {"top_eV": 1.93, "neighbours_at_the_top_Å": "O 1.98, O 2.23, O 2.38, O 2.60, O 2.62, O 2.97, O 3.04, O 3.14", "next_site_eV": 1.02, "neighbours_there_Å": "O 2.00, O 2.22, O 2.28, O 2.44, O 2.53, O 2.96", "guest_moves_Å": 2.7, "film's_largest_move_Å": 2.7, "lesser_sites_passed": 1}, {"top_eV": 2.58, "neighbours_at_the_top_Å": "O 1.89, O 2.40, O 2.46, O 2.56, O 2.80", "next_site_eV": 1.15, "neighbours_there_Å": "O 1.99, O 2.08, O 2.36, O 2.51, O 2.96", "guest_moves_Å": 4.3, "film's_largest_move_Å": 2.0, "lesser_sites_passed": 4}, {"top_eV": 3.09, "neighbours_at_the_top_Å": "O 1.93, O 2.57, O 2.58, O 2.76, O 2.80, O 3.06", "next_site_eV": 0.9, "neighbours_there_Å": "O 2.01, O 2.02, O 2.48, O 2.61, O 2.68, O 2.69", "guest_moves_Å": 7.1, "film's_largest_move_Å": 5.9, "lesser_sites_passed": 8}], "film's_bonds_changed_at_the_end": {"broken": {"Si–O": 4}, "made": {"Si–O": 3, "Si–Si": 1}}, "lasting_change_in_the_film_eV": 6.82}}, "cell 2": {"search": "12 paths that a learned potential proposed, 416 pulls (141 of them drawing together atoms of the film that had lost a bond) and 14 bands met 221 sites and 42 converged saddles, in 17,543 force calls, of which the last 7,446 gained little or nothing.", "barrier_eV": {"r²SCAN": 4.12, "r²SCAN+rVV10": 4.15, "PBEsol": 3.84, "HSE06": 4.16, "DD-PBE0": 4.55}, "r²SCAN": {"lowest_site": {"film's_bonds_changed": {"broken": {"Si–O": 2}, "made": {"Si–Si": 1}}, "neighbours_Å": "O 2.01, O 2.03, O 2.36, O 2.46, O 2.58, O 2.70, O 2.89", "guest's_Bader_charge_e": 2.26, "cell's_moment_μB": 0, "lowest_empty_level": {"over_the_film's_valence_edge_eV": 5.27, "share_on_the_guest": 0.28}, "film's_strain_energy_eV": 9.63, "atoms_within_3.6_Å_of_the_guest_xyz": "O -0.81 1.84 -0.11; O -1.03 -0.41 -1.71; O 1.65 0.78 -1.50; O -1.39 -1.58 1.28; O 0.73 0.49 2.42; O 1.09 -1.84 1.64; O 1.77 -1.70 -1.53; Si 1.84 -0.72 2.59; Si 2.78 -0.43 -1.72; Si -0.31 -2.58 2.04; Si -1.34 -1.65 -2.64; Si -2.09 2.64 -0.61; Si 1.77 2.36 -2.00"}, "highest_top": {"distance_from_the_lowest_site_Å": 10.8, "film's_bonds_changed_since_then": {"broken": {"Si–O": 2}, "made": {"Si–O": 2}}, "neighbours_Å": "O 1.82, O 2.35, O 2.45, O 2.56, O 2.71, O 2.95, O 3.03", "guest's_Bader_charge_e": 2.05, "cell's_moment_μB": 0, "highest_filled_level": {"over_the_film's_valence_edge_eV": 1.06, "share_on_the_guest": 0.16}, "film's_strain_energy_eV": 9.87, "atoms_within_3.6_Å_of_the_guest_xyz": "O 0.12 -1.42 -1.13; O 0.67 1.21 -1.90; O -0.45 -1.85 1.53; O 2.24 0.70 1.03; O -0.82 2.54 -0.48; O 0.70 0.05 2.86; O 0.50 2.40 1.77; Si 1.56 1.35 2.37; Si 0.59 -1.59 2.81; Si -0.14 2.65 -1.99; Si -0.79 3.05 1.06; Si -0.88 -3.31 0.83"}, "hops": [{"top_eV": 3.23, "neighbours_at_the_top_Å": "O 1.92, O 2.30, O 2.36, O 2.37, O 2.48, O 2.79", "next_site_eV": 1.09, "neighbours_there_Å": "O 2.03, O 2.07, O 2.48, O 2.63, O 2.64, O 2.69, O 2.90, O 2.95", "guest_moves_Å": 3.6, "film's_largest_move_Å": 1.4, "lesser_sites_passed": 3}, {"top_eV": 4.09, "neighbours_at_the_top_Å": "O 2.02, O 2.33, O 2.35, O 2.58, O 2.62, O 2.91, O 2.92", "next_site_eV": 1.23, "neighbours_there_Å": "O 2.04, O 2.07, O 2.44, O 2.46, O 2.75, O 2.90", "guest_moves_Å": 3.1, "film's_largest_move_Å": 2.6, "lesser_sites_passed": 2}, {"top_eV": 3.29, "neighbours_at_the_top_Å": "O 1.99, O 2.43, O 2.45, O 2.60, O 2.61, O 2.61, O 2.78, O 2.98", "next_site_eV": 2.95, "neighbours_there_Å": "O 1.93, O 2.38, O 2.46, O 2.49, O 2.52, O 2.71, O 3.06", "guest_moves_Å": 4.6, "film's_largest_move_Å": 1.7, "lesser_sites_passed": 1}, {"top_eV": 4.12, "neighbours_at_the_top_Å": "O 1.82, O 2.35, O 2.45, O 2.56, O 2.71, O 2.95, O 3.03", "next_site_eV": 3.63, "neighbours_there_Å": "O 1.81, O 2.42, O 2.46, O 2.58", "guest_moves_Å": 1.8, "film's_largest_move_Å": 4.4}], "film's_bonds_changed_at_the_end": {"broken": {"Si–O": 2}, "made": {"Si–O": 2}}, "lasting_change_in_the_film_eV": 7.55}}, "cell 3": {"search": "8 paths that a learned potential proposed, 362 pulls (84 of them drawing together atoms of the film that had lost a bond) and 16 bands met 211 sites and 40 converged saddles, in 16,181 force calls, of which the last 7,361 gained little or nothing.", "barrier_eV": {"r²SCAN": 3.45, "r²SCAN+rVV10": 3.38, "PBEsol": 3.28, "HSE06": 3.7, "DD-PBE0": 3.81}, "r²SCAN": {"lowest_site": {"film's_bonds_changed": {"broken": {"Si–O": 2}}, "neighbours_Å": "O 2.04, O 2.04, O 2.42, O 2.48, O 2.60, O 2.72", "guest's_Bader_charge_e": 2.28, "cell's_moment_μB": 0, "highest_filled_level": {"over_the_film's_valence_edge_eV": -0.08, "share_on_the_guest": 0.01}, "lowest_empty_level": {"over_the_film's_valence_edge_eV": 4.16, "share_on_the_guest": 0.0}, "film's_strain_energy_eV": 10.16, "atoms_within_3.6_Å_of_the_guest_xyz": "O -1.11 -1.56 0.70; O 1.76 -0.64 -0.82; O -0.15 2.19 -1.01; O 0.50 0.32 2.41; O 1.28 2.04 0.98; O -0.80 0.41 -2.57; Si 1.28 2.81 -0.45; Si 2.57 -2.01 -0.70; Si -0.62 2.05 -2.57; Si 1.63 1.60 2.52; Si -1.85 -2.14 1.99; O 2.10 -2.71 0.69; O -2.97 -0.83 -1.81; O 2.51 2.22 -1.27"}, "highest_top": {"distance_from_the_lowest_site_Å": 8.1, "film's_bonds_changed_since_then": {"made": {"Si–O": 2}}, "neighbours_Å": "O 2.41, O 2.44, O 2.50, O 2.56, O 2.70, O 2.84, O 3.07", "guest's_Bader_charge_e": 1.33, "cell's_moment_μB": 0.0, "guest's_Hirshfeld_moment_μB": 0.03, "highest_filled_level": {"over_the_film's_valence_edge_eV": 4.29, "share_on_the_guest": 0.48}, "film's_strain_energy_eV": 1.8, "atoms_within_3.6_Å_of_the_guest_xyz": "O 1.93 1.14 -0.87; O 2.20 -0.98 0.39; O -0.25 2.34 -0.85; O 0.55 -1.27 2.15; O -1.53 1.83 1.26; O -1.28 -2.40 0.80; O -1.86 -0.46 2.40; Si -0.99 -1.81 2.28; Si 1.37 2.70 -0.81; Si 3.12 0.05 -0.49; Si 2.09 -1.73 1.84; Si -1.59 2.88 0.00; Si -1.74 1.14 2.76"}, "hops": [{"top_eV": 0.97, "top_is": "the highest point of a pull or a band, as no saddle converged", "neighbours_at_the_top_Å": "O 2.00, O 2.08, O 2.40, O 2.46, O 2.64", "next_site_eV": 0.02, "neighbours_there_Å": "O 2.03, O 2.04, O 2.39, O 2.46, O 2.61, O 3.06", "guest_moves_Å": 0.1, "film's_largest_move_Å": 0.4}, {"top_eV": 3.23, "neighbours_at_the_top_Å": "O 2.27, O 2.39, O 2.43, O 2.50", "next_site_eV": 2.0, "neighbours_there_Å": "O 2.03, O 2.38, O 2.45, Si 2.79, O 2.91, O 2.98", "guest_moves_Å": 2.4, "film's_largest_move_Å": 2.5, "lesser_sites_passed": 3}, {"top_eV": 3.2, "neighbours_at_the_top_Å": "O 2.41, O 2.48, O 2.88, O 3.10", "next_site_eV": 1.04, "neighbours_there_Å": "O 2.01, O 2.44, O 2.52, O 2.65, Si 2.85", "guest_moves_Å": 2.7, "film's_largest_move_Å": 1.5}, {"top_eV": 2.23, "neighbours_at_the_top_Å": "O 2.06, O 2.28, O 2.49, O 2.50, O 2.59, Si 2.66, O 2.97", "next_site_eV": 0.91, "neighbours_there_Å": "O 1.98, O 2.43, O 2.57, Si 2.92", "guest_moves_Å": 2.3, "film's_largest_move_Å": 1.4, "lesser_sites_passed": 2}, {"top_eV": 3.45, "neighbours_at_the_top_Å": "O 2.41, O 2.44, O 2.50, O 2.56, O 2.70, O 2.84, O 3.07", "next_site_eV": 1.83, "neighbours_there_Å": "O 2.00, O 2.41, O 2.59, O 2.63, O 2.83, Si 2.84", "guest_moves_Å": 6.4, "film's_largest_move_Å": 2.2, "lesser_sites_passed": 3}, {"top_eV": 3.29, "neighbours_at_the_top_Å": "O 2.34, O 2.48, O 2.57, O 2.75, Si 2.76", "next_site_eV": 1.63, "neighbours_there_Å": "O 2.01, O 2.52, O 2.61, Si 2.72, O 2.85", "guest_moves_Å": 2.5, "film's_largest_move_Å": 2.2, "lesser_sites_passed": 2}], "film's_bonds_changed_at_the_end": {"broken": {"Si–O": 1}, "made": {"Si–O": 2}}, "lasting_change_in_the_film_eV": 0.0}}, "cell 4": {"search": "16 paths that a learned potential proposed, 792 pulls (172 of them drawing together atoms of the film that had lost a bond) and 23 bands met 330 sites and 84 converged saddles, in 29,566 force calls, of which the last 7,582 gained little or nothing.", "barrier_eV": {"r²SCAN": 2.9, "r²SCAN+rVV10": 2.88, "PBEsol": 2.66, "HSE06": 2.99, "DD-PBE0": 3.22}, "r²SCAN": {"lowest_site": {"film's_bonds_changed": {"broken": {"Si–O": 2}}, "neighbours_Å": "O 2.04, O 2.08, O 2.49, O 2.50, O 2.57, O 2.77", "guest's_Bader_charge_e": 2.29, "cell's_moment_μB": 0, "highest_filled_level": {"over_the_film's_valence_edge_eV": 0.44, "share_on_the_guest": 0.0}, "lowest_empty_level": {"over_the_film's_valence_edge_eV": 4.48, "share_on_the_guest": 0.01}, "film's_strain_energy_eV": 10.33, "atoms_within_3.6_Å_of_the_guest_xyz": "O 0.10 0.70 1.91; O -0.70 1.55 -1.20; O -0.02 -2.43 -0.55; O -1.90 -1.47 0.69; O 2.36 0.38 -0.93; O -0.85 -0.56 -2.57; Si -1.26 1.05 -2.60; Si -1.60 -2.81 -0.21; O 2.96 -0.68 1.36; Si 3.45 0.47 0.32; O 2.34 -2.07 -1.69"}, "highest_top": {"distance_from_the_lowest_site_Å": 7.6, "film's_bonds_changed_since_then": {"made": {"Si–O": 2}}, "neighbours_Å": "O 2.32, O 2.42, O 2.50, O 2.60, O 2.63, O 2.74, Si 2.85", "guest's_Bader_charge_e": 2.02, "cell's_moment_μB": 0, "highest_filled_level": {"over_the_film's_valence_edge_eV": 2.8, "share_on_the_guest": 0.26}, "lowest_empty_level": {"over_the_film's_valence_edge_eV": 4.37, "share_on_the_guest": 0.65}, "film's_strain_energy_eV": 5.15, "atoms_within_3.6_Å_of_the_guest_xyz": "O 0.69 -1.44 -1.68; O -0.62 2.29 0.48; O -0.53 0.67 2.34; O 0.46 -2.49 0.58; O -2.37 -0.23 -1.11; O -2.22 -1.08 1.19; Si 0.69 1.73 -2.16; Si -1.52 1.89 1.77; Si -3.15 -0.06 0.34; Si 1.24 -2.79 -0.87; O 1.57 2.70 -0.76; O -2.86 1.36 1.04; Si 0.11 -0.96 -3.24; O 0.02 0.60 -3.38; Si 0.67 3.36 0.34; Si -2.45 -1.64 -2.05"}, "hops": [{"top_eV": 2.72, "neighbours_at_the_top_Å": "O 2.09, O 2.15, O 2.50, O 2.53, O 2.55", "next_site_eV": 0.6, "neighbours_there_Å": "O 1.98, O 2.20, O 2.29, O 2.34, O 2.39, O 2.43", "guest_moves_Å": 4.9, "film's_largest_move_Å": 2.4, "lesser_sites_passed": 6}, {"top_eV": 2.37, "top_is": "the highest point of a pull or a band, as no saddle converged", "neighbours_at_the_top_Å": "O 2.06, O 2.11, O 2.19, O 2.36, O 2.40, O 2.43, O 2.93", "next_site_eV": 0.39, "neighbours_there_Å": "O 2.06, O 2.10, O 2.33, O 2.53, O 2.58, O 2.63, O 2.73, O 3.11", "guest_moves_Å": 0.6, "film's_largest_move_Å": 4.0, "lesser_sites_passed": 1}, {"top_eV": 1.92, "neighbours_at_the_top_Å": "O 2.05, O 2.08, O 2.33, O 2.67, O 2.94", "next_site_eV": 0.64, "neighbours_there_Å": "O 1.99, O 2.40, O 2.48, O 2.78, O 2.93, Si 2.99", "guest_moves_Å": 2.5, "film's_largest_move_Å": 2.4, "lesser_sites_passed": 4}, {"top_eV": 2.6, "neighbours_at_the_top_Å": "O 2.33, O 2.34, O 2.36, O 2.53, O 2.58", "next_site_eV": 1.33, "neighbours_there_Å": "O 2.05, O 2.06, O 2.46, O 2.54, O 2.64, Si 2.88", "guest_moves_Å": 1.2, "film's_largest_move_Å": 1.6, "lesser_sites_passed": 1}, {"top_eV": 2.9, "neighbours_at_the_top_Å": "O 2.32, O 2.42, O 2.50, O 2.60, O 2.63, O 2.74, Si 2.85", "next_site_eV": 1.37, "neighbours_there_Å": "O 2.08, O 2.31, O 2.37, O 2.60, Si 2.63", "guest_moves_Å": 3.2, "film's_largest_move_Å": 1.8, "lesser_sites_passed": 3}, {"top_eV": 2.76, "neighbours_at_the_top_Å": "O 1.78, O 2.45, O 3.00", "next_site_eV": 2.22, "neighbours_there_Å": "O 1.80, O 2.43, O 2.49, O 2.68, O 2.78", "guest_moves_Å": 3.9, "film's_largest_move_Å": 4.0, "lesser_sites_passed": 4}], "film's_bonds_changed_at_the_end": {"broken": {"Si–O": 2}, "made": {"Si–O": 2, "Si–Si": 1}}, "lasting_change_in_the_film_eV": 6.12}}}, "doubts": ["Some of these results are doubtful; see the notes after them."], "notes_on_the_results": {"doubts": ["In cell 1 the guest leaves the film damaged, so a lower way probably exists, which may be a collective one.", "In cell 2 the guest leaves the film damaged, so a lower way probably exists, which may be a collective one.", "In cell 4 the guest leaves the film damaged, so a lower way probably exists, which may be a collective one."]}, "run_times": ["further relaxations at one charge, in r²SCAN at the searches' cutoff, in our DFT code, 4 runs (109 atoms): 1,116 to 1,635 s each on 8 vCPUs (AMD EPYC).", "a stretch of the search for hops, in r²SCAN at the searches' cutoff, in our DFT code, 15 runs (109 atoms): 4 to 7,973 s each on 8 vCPUs (AMD EPYC, Intel Xeon).", "searches for saddles and their ends with a learned potential, and not DFT, 8 runs (109 atoms): 449 to 986 s each on one shared H100.", "saddles from proposed paths, in r²SCAN at the searches' cutoff, in our DFT code, 4 runs (109 atoms): 5,240 to 7,532 s each on 8 vCPUs (AMD EPYC).", "a stretch of the search for hops, in r²SCAN at the searches' cutoff, in our DFT code, 12 runs (109 atoms): 956 to 7,670 s each on 16 vCPUs (AMD EPYC, Intel Xeon).", "bands that could complete a lower chain, in r²SCAN at the searches' cutoff, in our DFT code, 3 runs (109 atoms): 43 to 70 s each on one H100.", "a stretch of the search for hops, in r²SCAN at the searches' cutoff, in our DFT code (109 atoms): 556 s on one H100.", "single points in r²SCAN, with the search for lower states, in our DFT code, 15 runs (108 to 109 atoms): 43 to 2,401 s each on 8 vCPUs (AMD EPYC, AMD EPYC 9755, Intel Xeon).", "single points in r²SCAN, then r²SCAN+rVV10, then PBEsol, with the search for lower states, in our DFT code, 11 runs (109 atoms): 153 to 2,191 s each on 8 vCPUs (AMD EPYC, AMD EPYC 9755, Intel Xeon).", "single points in HSE06, then DD-PBE0, with the search for lower states, in our DFT code, 7 runs (109 atoms): 402 to 1,461 s each on 16 vCPUs (AMD EPYC, Intel Xeon).", "single points in HSE06, then DD-PBE0, with the search for lower states, in our DFT code, 4 runs (109 atoms): 26 to 62 s each on one H100.", "relaxations of the film with the guest taken out, in r²SCAN at the searches' cutoff, in our DFT code, 4 runs (108 atoms): 438 to 1,056 s each on 4 vCPUs (Intel Xeon)."]}